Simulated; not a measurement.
{"formula": "BaSrRhAs", "space_group": "Amm2", "property": "relaxed structure and formation energy", "method": {"name": "r²SCAN+rVV10", "program": "dft"}, "notes": ["A learned potential took the relaxation's first steps, and DFT finished it. No distortion of lower symmetry was looked for, except any that an order of spins or orbitals brings, so the crystal may be unstable against one.", "The hull is built from a list of measured and predicted phases of these elements, in the same method. Most of those were relaxed by a learned potential and then loosely by DFT, which in a few left the potential's cell as it was.", "In our tests the cohesive energies of 22 transition metals missed by 0.4 eV per atom on average, and a compound carries its elements' errors in proportion.", "The formation energy is relative to bcc Ba, fcc Sr (ferromagnetic in r²SCAN+rVV10, unlike the real metal; the moments lower that metal by about 8 meV per Sr atom), fcc Rh and grey As.", "Our list of phases has no other structure of this formula, so none was compared."], "caution": "Some of these results are doubtful; see the notes after them.", "structure": {"cell": {"a": 4.679, "b": 4.755, "c": 10.003}, "sites": [["Ba", "2a", 0, 0, 0], ["Sr", "2b", 0.5, 0, 0.2972], ["Rh", "2a", 0, 0, 0.7058], ["As", "2b", 0.5, 0, 0.6109]], "relaxed_in": "r²SCAN+rVV10", "before_relaxation": {"source": "a calculated one from the Alexandria database", "space_group": "Amm2", "cell": {"a": 4.689, "b": 4.79, "c": 10.365}, "sites": [["Ba", "2a", 0, 0, 0], ["Sr", "2b", 0.5, 0, 0.2925], ["Rh", "2a", 0, 0, 0.7014], ["As", "2b", 0.5, 0, 0.6062]]}}, "values": {"formation_energy_eV_per_atom": -0.849, "energy_above_hull_meV_per_atom": 97, "cohesive_energy_eV_per_atom": 4.11, "band_gap_eV": 0.0, "states_at_fermi_level_per_eV_per_atom": 0.09, "unenhanced_sommerfeld_coefficient_mJ_per_K2_per_mol_of_atoms": 0.22, "density_g_per_cm3": 6.01, "volume_Å3_per_atom": 27.82, "magnetic_order": "none", "dimensions_of_bonding": 3, "is_polar": true, "nearest_neighbours_Å": {"Rh–As": 2.53, "Ba–Rh": 2.94, "Sr–As": 3.02}, "neighbours": {"Ba": "3 Rh (1 at 2.94 and 2 at 3.15 Å) and 4 As at 3.52 Å", "Sr": "3 As (2 at 3.02 and 1 at 3.14 Å) [distorted SrAs₃ trigonal plane]", "Rh": "2 As at 2.53 Å (136° apart) and 3 Ba (1 at 2.94 and 2 at 3.15 Å)", "As": "2 Rh at 2.53 Å (136° apart), 3 Sr (2 at 3.02 and 1 at 3.14 Å) and 4 Ba at 3.52 Å"}, "shortest_distances_of_other_pairs_Å": {"Sr–Rh": 3.46, "Ba–Sr": 3.78}, "lowest_mixture_of_other_formulas": [{"formula": "Ba20As13", "space_group": "Fdd2", "share_of_atoms": 0.402, "formation_energy_eV_per_atom": -1.345, "structure_is_from": "the Materials Project"}, {"formula": "SrRh2", "space_group": "Fd-3m", "share_of_atoms": 0.366, "formation_energy_eV_per_atom": -0.263, "structure_is_from": "the Materials Project"}, {"formula": "Sr3As2", "space_group": "Pnma", "share_of_atoms": 0.213, "formation_energy_eV_per_atom": -1.357, "structure_is_by_analogy": true}, {"formula": "BaRhAs", "space_group": "P2_13", "share_of_atoms": 0.018, "formation_energy_eV_per_atom": -1.026, "structure_is_from": "OQMD"}], "energy_above_that_mixture_meV_per_atom": 97}, "notes_on_the_results": {"notes": ["The states at the Fermi level are averaged over about 0.1 eV. Its bands overlap so little that this average may be what gives it most of them, so they and the Sommerfeld coefficient are only rough.", "Through its 4 As, Ba shares edges with 4 Ba and 2 Sr, and corners with 4 Ba (Ba–As–Ba 143°) and 8 Sr. Through its 3 As, Sr shares edges with 2 Ba, and corners with 8 Ba and 6 Sr (Sr–As–Sr 104 to 128°). That count leaves out Rh.", "No moments survive from a start with parallel spins.", "It has no gap, as the valence and conduction bands overlap, by at least 0.14 eV.", "Its bands, in r²SCAN+rVV10, touch or overlap only slightly, and that functional can close a real gap."], "on_the_method": {"known_error": "On compounds with a large volume per atom in our tests, it missed measured formation enthalpies by 0.06 eV per atom and volumes by 1.7% on average. Its competing phases and elements may have used any of our builds. Put on one zero, their energies agreed within 0.13 meV per atom in nine of ten, but about one magnetic run in fifty ended in another state."}}, "run_times": {"relaxation_and_ground_state": ["The learned potential PET-MAD, first guess at the structure, which DFT may not use (4 atoms): 10 s on 4 vCPUs (Intel Xeon).", "r²SCAN+rVV10 single point, 3 runs (4 atoms): from 7 s (288 k-points, light settings) to 14 s (288 k-points, spin-polarised, light settings) on 4 vCPUs (AMD EPYC), summing to 31 s.", "r²SCAN+rVV10 relaxation (4 atoms, 320 k-points, 7 steps): 26 s on 4 vCPUs (AMD EPYC).", "r²SCAN+rVV10 relaxation (4 atoms, 1,890 k-points, 4 steps): 21 s on 16 vCPUs (AMD EPYC).", "r²SCAN+rVV10 single point with band energies, 2 runs (4 atoms, 420 k-points): 10 s (bands at 324 k-points) and 16 s (bands at 1,043 k-points) on 16 vCPUs (AMD EPYC).", "r²SCAN+rVV10 single point with band energies (4 atoms, 420 k-points, bands at 12 k-points): 11 s on 4 vCPUs (AMD EPYC).", "Together these used 18 vCPU-minutes."]}}